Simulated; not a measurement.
{"series": "The asymmetric 33.6° boundary (-2 -13 5)/(-3 -3 2) (Σ33) in cubic conductors", "what_changes": "the conductor", "about": "These values are gathered from the members' own records, and the series may have further members that aren't given here. A pair of members is compared in the methods that have both. The methods disagree on it if two put it in opposite orders, each by more than any stated margin, and it's otherwise too close to tell if one is within that margin. Signs are counted likewise. A percentage is null where the mean size is within the margin. Agreement between methods doesn't show that they're right.", "quantities": [{"quantity": "the specific resistance at 300 K, in fΩ m²", "methods_and_checks": [{"for": ["Cu (fcc)", "Ag (fcc)", "Al (fcc)", "Au (fcc)", "Ir (fcc)", "Mo (bcc)", "Nb (bcc)", "Rh (fcc)", "Ta (bcc)", "W (bcc)"], "about": "Plane-wave DFT, of one flat boundary in a small repeat, which r²SCAN relaxed from learned potentials' proposals. A resistance is from the Landauer transmission, and leaves out the perfect crystals' ballistic one. This method missed its lab check. As a share of what measured polycrystals show for each boundary crossed, which is itself uncertain by up to twofold, the median resistance of three to five clean general boundaries was about 110% in Al, 30% in Cu and 30% in Ni. Against less certain measurements it was about 110% in Ag, 50% in Au and 90% in Mo. In Zn the search gave too few boundaries to compare. Earlier studies by this method missed too, as real boundaries in bulk metals resisted more than the calculated ones. These energies haven't been compared with measurements."}, {"for": ["Al3Sc (L12)", "IrAl (CsCl type)", "NiAl (CsCl type)", "OsAl (CsCl type)", "RhAl (CsCl type)", "RuAl (CsCl type)", "ScAl (CsCl type)", "Zr3Al (L12)"], "about": "Plane-wave DFT, of one flat boundary in a small repeat, which r²SCAN relaxed from learned potentials' proposals. A resistance is from the Landauer transmission, and leaves out the perfect crystals' ballistic one. We found no usable measurement of the resistance of a boundary or fault in such a compound. On elemental metals' clean boundaries this method missed its lab check, as in earlier studies, since real polycrystals resisted up to several times as much. These energies haven't been compared with measurements."}, {"for": ["CoAl (CsCl type)"], "about": "A resistance is from the Landauer transmission, and leaves out the perfect crystals' ballistic one. We found no usable measurement of the resistance of a boundary or fault in such a compound. On elemental metals' clean boundaries this method missed its lab check, as in earlier studies, since real polycrystals resisted up to several times as much. These energies haven't been compared with measurements."}, {"for": ["Ni (fcc)"], "about": "A resistance is from the Landauer transmission, and leaves out the perfect crystals' ballistic one. In a magnet each spin's resistance is found alone, and the two are combined in parallel. This method missed its lab check. As a share of what measured polycrystals show for each boundary crossed, which is itself uncertain by up to twofold, the median resistance of three to five clean general boundaries was about 110% in Al, 30% in Cu and 30% in Ni. Against less certain measurements it was about 110% in Ag, 50% in Au and 90% in Mo. In Zn the search gave too few boundaries to compare. Earlier studies by this method missed too, as real boundaries in bulk metals resisted more than the calculated ones. These energies haven't been compared with measurements."}], "members": [{"member": "Cu (fcc)", "r²SCAN": 0.208, "PBEsol": 0.207, "LAK": 0.214}, {"member": "Ag (fcc)", "r²SCAN": 0.189, "PBEsol": 0.209, "LAK": 0.177}, {"member": "Al (fcc)", "r²SCAN": 0.409, "PBEsol": 0.356, "LAK": 0.425}, {"member": "Al3Sc (L12)", "note": "Fewer than two of the independent searches ended on a form that r²SCAN puts within 0.03 J/m² of this one, so a lower one may well exist. In r²SCAN another form, within 0.04 J/m² of this one, resists 11% more.", "r²SCAN": 1.93, "PBEsol": 1.9, "LAK": 1.95}, {"member": "Au (fcc)", "note": "In r²SCAN another form, within 0.01 J/m² of this one, resists 6% less.", "r²SCAN": 0.294, "PBEsol": 0.317, "LAK": 0.271, "PBEsol+SOC": 0.351}, {"member": "CoAl (CsCl type)"}, {"member": "Ir (fcc)", "r²SCAN": 0.686, "PBEsol": 0.664, "LAK": 0.729, "PBEsol+SOC": 0.693}, {"member": "IrAl (CsCl type)", "note": "Fewer than two of the independent searches ended on a form that r²SCAN puts within 0.03 J/m² of this one, so a lower one may well exist. In r²SCAN another form, within 0.04 J/m² of this one, resists 5% less. In r²SCAN, PBEsol, LAK and PBEsol+SOC: a crystal's potential in the slab strays from its bulk's by over 0.15 eV somewhere, so the slab may be too short.", "r²SCAN": 8.8, "PBEsol": 7.71, "LAK": 10.7, "PBEsol+SOC": 8.69}, {"member": "Mo (bcc)", "r²SCAN": 0.838, "PBEsol": 0.813, "LAK": 0.886}, {"member": "Nb (bcc)", "note": "In r²SCAN another form, within 0.02 J/m² of this one, resists 19% more.", "r²SCAN": 0.569, "PBEsol": 0.549, "LAK": 0.589}, {"member": "Ni (fcc)"}, {"member": "NiAl (CsCl type)", "r²SCAN": 0.911, "PBEsol": 0.88, "LAK": 0.955}, {"member": "OsAl (CsCl type)", "note": "In r²SCAN another form, within 0.02 J/m² of this one, resists 14% more.", "r²SCAN": 1.22, "PBEsol": 1.15, "LAK": 1.29, "PBEsol+SOC": 1.26}, {"member": "Rh (fcc)", "r²SCAN": 0.474, "PBEsol": 0.479, "LAK": 0.465}, {"member": "RhAl (CsCl type)", "note": "In r²SCAN another form, within 0.01 J/m² of this one, resists 6% less.", "r²SCAN": 3.65, "PBEsol": 3.5, "LAK": 3.96}, {"member": "RuAl (CsCl type)", "note": "In r²SCAN another form, within 0.01 J/m² of this one, resists 8% more.", "r²SCAN": 1.34, "PBEsol": 1.26, "LAK": 1.43}, {"member": "ScAl (CsCl type)", "note": "A candidate that r²SCAN put 0.01 J/m² (2%) lower was set aside, since even a grain's middle had left the crystal's sites. That gain may come only from the cell's two boundaries meeting, but between thicker grains this one may spread further. Atoms in the middle between the two boundaries lie up to 0.3 Å from the crystal's sites, so the junction is strained where it meets the perfect crystals, and a longer cell may give other values. The disturbed atoms spread over 11 Å, which leaves on average only 4 Å of undisturbed crystal between one boundary and the next, so thicker grains may give other values. In r²SCAN another form, within 0.03 J/m² of this one, resists 17% less.", "r²SCAN": 4.29, "PBEsol": 4.19, "LAK": 4.5}, {"member": "Ta (bcc)", "note": "Fewer than two of the independent searches ended on a form that r²SCAN puts within 0.03 J/m² of this one, so a lower one may well exist. In r²SCAN another form, within 0.05 J/m² of this one, resists 46% less.", "r²SCAN": 1.42, "PBEsol": 1.31, "LAK": 1.58, "PBEsol+SOC": 1.32}, {"member": "W (bcc)", "r²SCAN": 1.36, "PBEsol": 1.25, "LAK": 1.62, "PBEsol+SOC": 1.51}, {"member": "Zr3Al (L12)", "note": "Fewer than two of the independent searches ended on a form that r²SCAN puts within 0.03 J/m² of this one, so a lower one may well exist. Atoms in the middle between the two boundaries lie up to 0.2 Å from the crystal's sites, so the junction is strained where it meets the perfect crystals, and a longer cell may give other values.", "r²SCAN": 3.03, "PBEsol": 2.94, "LAK": 3.08}]}, {"quantity": "the energy, in J/m²", "methods_and_checks": [{"for": ["Cu (fcc)", "Ag (fcc)", "Al (fcc)", "Au (fcc)", "Ir (fcc)", "Mo (bcc)", "Nb (bcc)", "Rh (fcc)", "Ta (bcc)", "W (bcc)"], "about": "Plane-wave DFT, of one flat boundary in a small repeat, which r²SCAN relaxed from learned potentials' proposals. A resistance is from the Landauer transmission, and leaves out the perfect crystals' ballistic one. This method missed its lab check. As a share of what measured polycrystals show for each boundary crossed, which is itself uncertain by up to twofold, the median resistance of three to five clean general boundaries was about 110% in Al, 30% in Cu and 30% in Ni. Against less certain measurements it was about 110% in Ag, 50% in Au and 90% in Mo. In Zn the search gave too few boundaries to compare. Earlier studies by this method missed too, as real boundaries in bulk metals resisted more than the calculated ones. These energies haven't been compared with measurements."}, {"for": ["Al3Sc (L12)", "IrAl (CsCl type)", "NiAl (CsCl type)", "OsAl (CsCl type)", "RhAl (CsCl type)", "RuAl (CsCl type)", "ScAl (CsCl type)", "Zr3Al (L12)"], "about": "Plane-wave DFT, of one flat boundary in a small repeat, which r²SCAN relaxed from learned potentials' proposals. A resistance is from the Landauer transmission, and leaves out the perfect crystals' ballistic one. We found no usable measurement of the resistance of a boundary or fault in such a compound. On elemental metals' clean boundaries this method missed its lab check, as in earlier studies, since real polycrystals resisted up to several times as much. These energies haven't been compared with measurements."}, {"for": ["CoAl (CsCl type)"], "about": "A resistance is from the Landauer transmission, and leaves out the perfect crystals' ballistic one. We found no usable measurement of the resistance of a boundary or fault in such a compound. On elemental metals' clean boundaries this method missed its lab check, as in earlier studies, since real polycrystals resisted up to several times as much. These energies haven't been compared with measurements."}, {"for": ["Ni (fcc)"], "about": "A resistance is from the Landauer transmission, and leaves out the perfect crystals' ballistic one. In a magnet each spin's resistance is found alone, and the two are combined in parallel. This method missed its lab check. As a share of what measured polycrystals show for each boundary crossed, which is itself uncertain by up to twofold, the median resistance of three to five clean general boundaries was about 110% in Al, 30% in Cu and 30% in Ni. Against less certain measurements it was about 110% in Ag, 50% in Au and 90% in Mo. In Zn the search gave too few boundaries to compare. Earlier studies by this method missed too, as real boundaries in bulk metals resisted more than the calculated ones. These energies haven't been compared with measurements."}], "members": [{"member": "Cu (fcc)", "r²SCAN": 1.07, "PBEsol": 1.12, "RPBE": 0.87}, {"member": "Ag (fcc)", "r²SCAN": 0.6, "PBEsol": 0.72, "RPBE": 0.48}, {"member": "Al (fcc)", "r²SCAN": 0.73, "PBEsol": 0.62, "RPBE": 0.55}, {"member": "Al3Sc (L12)", "note": "Fewer than two of the independent searches ended on a form that r²SCAN puts within 0.03 J/m² of this one, so a lower one may well exist. In r²SCAN another form, within 0.04 J/m² of this one, resists 11% more.", "r²SCAN": 1.21, "PBEsol": 1.19, "RPBE": 1.02}, {"member": "Au (fcc)", "note": "In r²SCAN another form, within 0.01 J/m² of this one, resists 6% less.", "r²SCAN": 0.44, "PBEsol": 0.6, "RPBE": 0.36}, {"member": "CoAl (CsCl type)"}, {"member": "Ir (fcc)", "r²SCAN": 1.93, "PBEsol": 2.11, "RPBE": 1.77}, {"member": "IrAl (CsCl type)", "note": "Fewer than two of the independent searches ended on a form that r²SCAN puts within 0.03 J/m² of this one, so a lower one may well exist. In r²SCAN another form, within 0.04 J/m² of this one, resists 5% less. In r²SCAN, PBEsol, LAK and PBEsol+SOC: a crystal's potential in the slab strays from its bulk's by over 0.15 eV somewhere, so the slab may be too short.", "r²SCAN": 1.51, "PBEsol": 1.45, "RPBE": 1.26}, {"member": "Mo (bcc)", "r²SCAN": 2.08, "PBEsol": 2.02, "RPBE": 1.85}, {"member": "Nb (bcc)", "note": "In r²SCAN another form, within 0.02 J/m² of this one, resists 19% more.", "r²SCAN": 1.21, "PBEsol": 1.28, "RPBE": 1.16}, {"member": "Ni (fcc)"}, {"member": "NiAl (CsCl type)", "r²SCAN": 1.29, "PBEsol": 1.21, "RPBE": 1.06}, {"member": "OsAl (CsCl type)", "note": "In r²SCAN another form, within 0.02 J/m² of this one, resists 14% more.", "r²SCAN": 1.61, "PBEsol": 1.57, "RPBE": 1.4}, {"member": "Rh (fcc)", "r²SCAN": 1.64, "PBEsol": 1.82, "RPBE": 1.48}, {"member": "RhAl (CsCl type)", "note": "In r²SCAN another form, within 0.01 J/m² of this one, resists 6% less.", "r²SCAN": 1.69, "PBEsol": 1.63, "RPBE": 1.42}, {"member": "RuAl (CsCl type)", "note": "In r²SCAN another form, within 0.01 J/m² of this one, resists 8% more.", "r²SCAN": 1.67, "PBEsol": 1.67, "RPBE": 1.49}, {"member": "ScAl (CsCl type)", "note": "A candidate that r²SCAN put 0.01 J/m² (2%) lower was set aside, since even a grain's middle had left the crystal's sites. That gain may come only from the cell's two boundaries meeting, but between thicker grains this one may spread further. Atoms in the middle between the two boundaries lie up to 0.3 Å from the crystal's sites, so the junction is strained where it meets the perfect crystals, and a longer cell may give other values. The disturbed atoms spread over 11 Å, which leaves on average only 4 Å of undisturbed crystal between one boundary and the next, so thicker grains may give other values. In r²SCAN another form, within 0.03 J/m² of this one, resists 17% less.", "r²SCAN": 0.68, "PBEsol": 0.7, "RPBE": 0.57}, {"member": "Ta (bcc)", "note": "Fewer than two of the independent searches ended on a form that r²SCAN puts within 0.03 J/m² of this one, so a lower one may well exist. In r²SCAN another form, within 0.05 J/m² of this one, resists 46% less.", "r²SCAN": 1.36, "PBEsol": 1.44, "RPBE": 1.25}, {"member": "W (bcc)", "r²SCAN": 2.71, "PBEsol": 2.59, "RPBE": 2.4}, {"member": "Zr3Al (L12)", "note": "Fewer than two of the independent searches ended on a form that r²SCAN puts within 0.03 J/m² of this one, so a lower one may well exist. Atoms in the middle between the two boundaries lie up to 0.2 Å from the crystal's sites, so the junction is strained where it meets the perfect crystals, and a longer cell may give other values.", "r²SCAN": 0.96, "PBEsol": 1.02, "RPBE": 0.89}]}]}